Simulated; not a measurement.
{"formula": "CuZn", "space_group": "Pm-3m", "property": "relaxed structure and ground state", "method": {"name": "r²SCANh", "program": "dft", "in_general": "The crystal is relaxed with density functional theory in a plane-wave PAW code, using r²SCANh, a hybrid of r²SCAN with a tenth of exact exchange, with spin. DFT starts from a learned potential's guess (PET-MAD or PET-OMat) where that lies near the starting structure, and from the starting structure too where the guess goes far. A few collinear magnetic orders are tried wherever a moment survives, and the relaxation keeps the starting symmetry unless such an order lowers it. All this is at 0 K, for perfectly ordered crystals, without zero-point energy, spin–orbit coupling, a Hubbard U or long-range dispersion forces. Here r²SCAN relaxes each crystal first and searches its magnetic orders. r²SCANh then relaxes it again on a coarser k-mesh, and its energy is corrected to the usual mesh by the change that r²SCAN shows between the two. That leaves an error of about 2 meV per atom in an insulator, and up to 20 in a metal. Where both functionals give a crystal no moments and a gap of over 0.15 eV, and r²SCAN shows that the coarser mesh displaces its structure, that is corrected in the same way."}, "notes": ["r²SCANh began from r²SCAN's result, and ran on a coarser k-mesh. Its energy is corrected to the usual mesh by the change that r²SCAN shows between the two, which in a metal leaves it uncertain by 5 to 20 meV per atom."], "values": {"volume_Å3_per_atom": 12.48, "density_g_per_cm3": 8.57, "formation_energy_eV_per_atom": -0.121, "band_gap_eV": 0.0, "magnetic_order": "none"}, "structure": {"cell": {"a": 2.923}, "sites": [["Cu", "1a", 0, 0, 0], ["Zn", "1b", 0.5, 0.5, 0.5]], "relaxed_in": "r²SCANh", "starting_structure": "a measured one from the Crystallography Open Database", "before_relaxation": {"space_group": "Pm-3m", "cell": {"a": 2.945}, "sites": [["Cu", "1a", 0, 0, 0], ["Zn", "1b", 0.5, 0.5, 0.5]]}}, "measured": ["Measured at an unlisted temperature: a = 2.945 Å (Wyckoff, Crystal Structures, volume 1, 1963; COD 9008814). The relaxed volume is 2.2% smaller."], "notes_on_the_results": {"notes": ["Relaxed CuZn: space group Pm-3m, 2 atoms in the primitive cell, 12.48 Å³ per atom, 8.57 g/cm³", "Neighbours: Cu has 8 Zn at 2.53 Å and 6 Cu at 2.92 Å. Zn has 8 Cu at 2.53 Å and 6 Zn at 2.92 Å.", "Formation energy: −0.121 eV per atom, from fcc Cu (space group Fm-3m) and hcp Zn (space group P6_3/mmc).", "Magnetism: no moments. No lower state with moments came from a search in r²SCAN.", "r²SCAN had relaxed the crystal to 12.43 Å³ per atom.", "Band gap (r²SCANh): none, so it is a metal."]}, "run_times": {"this_calculation": ["r²SCAN single point, 6 runs (2 atoms): from 1 s (2,000 k-points, light settings) to 8 s (2,000 k-points, spin-polarised, light settings) on 4 vCPUs, summing to 26 s.", "r²SCAN relaxation, 2 runs (2 atoms, 4 steps): 6 s (3,456 k-points) and 10 s (8,788 k-points) on 4 vCPUs (AMD EPYC).", "r²SCANh relaxation (2 atoms, 2,048 k-points, 4 steps): 93 s on 16 vCPUs (AMD EPYC).", "Together these used 28 vCPU-minutes."]}}